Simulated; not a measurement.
{"formula": "Mg6AlO8", "space_group": "Fm-3m", "property": "orbital make-up of the electronic states", "method": {"name": "r²SCAN, with Löwdin's projections of the states", "program": "our DFT code", "known_error": "In our tests on 61 crystals, our DFT code and VASP agreed within 0.05 eV on a centre and 1 point on a share nine times in ten, but another choice of orbitals often changes a share by 10 to 60% of itself, and typically moves a centre by 0.1 eV, or by 0.3 for an early metal's d and 0.7 for a metal's p."}, "notes": ["Our DFT code projects the states on free atoms' orbitals, made orthogonal by Löwdin's method, and our own script averages over energy, so counts and shares are approximate.", "A shell's centre is the mean energy of the middle 80% of its filled states, over all its element's atoms, and its marks are the means around their 10% and 90% points. Its count includes its share of the bonds, so a formally empty shell has one too.", "What a shell has below the lowest energy that is counted, as in the 2s bands of N, O and F, is left out, so its count can be short.", "Energies are from the Fermi level, and states are counted down to −12 eV. A shell may have gaps between its marks, so its centre is a mean and needn't be a level. Weight in a distant band can pull a mark far out, and the centre too.", "Densities of states are of both spins, and are converged to about 5%, except beside narrow peaks and in dips. Those at the Fermi level are averaged over about 0.1 eV, so beside a steep edge they take in its tail.", "The rest of the states lies in shells that aren't named, such as most elements' outer s, or in no orbital, as between the atoms. Most metals' empty p shells aren't projected on, so their neighbours' counts and shares take in part of that weight.", "The remaining notes are on the crystal's structure and ground state.", "Without a U, r²SCAN can turn an insulating oxide or halide with moments into a metal.", "r²SCAN can give a metal moments that are too large, or that the real one lacks, and can choose the wrong order."], "caution": "The crystal's structure or ground state is in some doubt; see the notes after the results.", "structure": {"cell": {"a": 8.354}, "sites": [["Mg", "24d", 0, 0.25, 0.25], ["Al", "4a", 0, 0, 0], ["O", "8c", 0.25, 0.25, 0.25], ["O", "24e", 0.2283, 0, 0]], "relaxed_in": "r²SCAN", "starting_structure": "a calculated one from the Alexandria database"}, "values": {"filled_shells": {"Al 3p": {"electrons_per_atom": 0.6, "centre_eV": -3.08, "lower_mark_eV": -3.8, "upper_mark_eV": -1.6}, "O 2p": {"electrons_per_atom": 5.4, "centre_eV": -1.78, "lower_mark_eV": -3.8, "upper_mark_eV": -0.4}}, "states_at_the_fermi_level_per_eV_per_atom": 0.39, "mean_states_per_eV_per_atom_in_ranges_from_the_fermi_level": {"−1.5 to 0 eV": 1.0, "−0.3 to 0 eV": 0.76, "0 to 0.3 eV": 0.22, "0 to 1.5 eV": 0.044}, "shares_at_the_fermi_level_percent": {"O 2p": 98, "the rest": 2}, "states_at_the_fermi_level_per_eV_per_atom_of_its_element": {"Al 3p": 0.013, "O 2p": 0.72}}, "ground_state": {"method": "r²SCAN", "program": "our DFT code", "energy_above_hull_meV_per_atom": 111, "magnetic_order": "ferromagnetic", "kind_of_order_is_decided_in_this_method": false}, "notes_on_the_results": {"notes": ["Within 1.5 eV of the Fermi level the density of states, per eV and atom and averaged over about 0.1 eV, is highest (1.33) at −0.50 eV. It stays above half of that from −1.48 to −0.12 eV. Within 1.5 eV of the Fermi level it is lowest (0.000) at the upper end of that range.", "The remaining notes are on the crystal's structure and ground state.", "The magnetic order is undecided, since no order with opposed spins was tried.", "The ground state's Fermi level lies about 0.2 eV below a gap of about 6.0 eV, with 1 hole between them for every 15 atoms."]}, "run_times": {"this_property": ["Our DFT code, r²SCAN single point with density of states (15 atoms, 8×8×8 k-mesh, 14×14×14 k-mesh for the density of states, spin-polarised): 21 s on 16 vCPUs (AMD EPYC)."]}}